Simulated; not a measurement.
{"formula": "FeSi2", "space_group": "Cmce", "property": "vacancy", "of": {"defect": "Fe vacancy", "site": ["Fe", "8f", 0, 0.1932, 0.1878], "charge": 0}, "method": {"name": "r²SCAN supercell, relaxed in a fixed cell", "program": "dft", "known_error": "In 25 pure metals the vacancy's energy was 0.3 eV from the measured one on average and up to 1.1 eV off, and five vacancies other than O's in compounds with a gap were 0.2 to 1.1 eV too low; no alloy or metallic compound was checked, and of magnetic compounds only two oxides, whose O vacancies were 0.3 and 0.9 eV too high."}, "notes": ["It is in a supercell of 96 atoms that repeats every 10.9 Å.", "In the compound the chemical potential of Fe is at most its element's, and wherever it is lower, the vacancy costs less by as much.", "Only the neutral defect was calculated, though in a crystal with a gap a charged one may cost less.", "An element's sites are numbered in the order in which the structure lists them.", "The remaining notes are on the crystal's structure and ground state.", "In an intermetallic compound, boride, carbide or silicide of a transition metal, the gap in r²SCAN can be too wide as well as too narrow."], "structure": {"cell": {"a": 9.814, "b": 7.704, "c": 7.755}, "sites": [["Fe", "8d", 0.2168, 0, 0], ["Fe", "8f", 0, 0.1932, 0.1878], ["Si", "16g", 0.1267, 0.0444, 0.727], ["Si", "16g", 0.1282, 0.2265, 0.4506]], "relaxed_in": "r²SCAN", "starting_structure": "a measured one from the Crystallography Open Database"}, "values": {"formation_energy_with_its_atom_put_in_its_element_eV": 3.53, "the_same_with_no_atom_moved_eV": 3.86, "element_as": "ferromagnetic bcc Fe (space group Im-3m)", "change_of_net_moment_muB": 0.0}, "ground_state": {"method": "r²SCAN", "program": "dft", "energy_above_hull_meV_per_atom": 0, "magnetic_order": "none"}, "notes_on_the_results": {"notes": ["Of the sites that DFT relaxed, the cheapest is Fe2.", "Relaxing moves the nearest atoms: 8 Si by between 0.14 Å inwards and 0.06 Å outwards.", "The crystal's gap in r²SCAN is 0.95 eV, and the vacancy leaves 2.0 electrons in it, about 0.3 eV above the valence band, and 2.0 empty states in it, about 0.7 eV above the valence band.", "A learned potential (PET-OMat) gave DFT its first guesses, and found no other low minimum by pushing the atoms around this vacancy. Also relaxed: Fe1, 0.09 eV higher (its largest move is Si's 0.11 Å and its highest filled level lies about 0.3 eV above the valence band)."]}, "run_times": {"this_property": ["The learned potential PET-OMat, relaxations of a supercell with a vacancy (95 atoms, 2 defect positions): 43 s on 16 vCPUs (Intel Xeon).", "r²SCAN relaxation in a fixed cell, 3 runs (16 k-points): from 3.9 min (96 atoms, 4 steps) to 5.8 min (95 atoms, 7 steps) on 16 vCPUs (AMD EPYC), summing to 14 min.", "r²SCAN single point, 7 runs (95 atoms): from 60 s (16 k-points) to 7.8 min (16 k-points, spin-polarised) on 16 vCPUs (AMD EPYC), summing to 26 min.", "r²SCAN single point (95 atoms, 16 k-points, spin-polarised): 18 min on 32 vCPUs (Intel Xeon).", "r²SCAN single point (24 atoms, 64 k-points): 17 s on 4 vCPUs (AMD EPYC).", "Together these used 20 vCPU-hours.", "Its runs, timed or not, include those on the perfect crystal, but not any shared ones behind its element's energy."]}}